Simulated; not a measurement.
{"formula": "ZnInGaO4", "space_group": "R3m", "property": "core-level binding energy in X-ray photoemission", "of": {"line": "O 1s"}, "method": {"name": "HSE06 without the valence electrons' spin–orbit coupling, with a core electron taken out of one atom in a supercell of 63 atoms, and the valence electrons relaxed (ΔSCF)", "program": "dft", "known_error": "In our tests without moments, this calculation in HSE06 missed 25 measured lines of B to Ti by 0.45 eV on average, mostly on the low side."}, "notes": ["The hole leaves the supercell charged. The DFT code adds 0.56 eV for its periodic images, with the electrons' permittivity of 4.1 that it gives in r²SCAN.", "Counted from the valence band's top, an energy tells as much of that top as of the atom's charge, and a spectrum that is counted from the Fermi level would lie higher.", "The sites of O are numbered as the structure lists them, and a value without a site is the mean over its atoms.", "The energies are the calculation's own, with no measured line to set their scale. In the supercell, the DFT code's search for a lower state of the electrons was off. Satellites, vibrations and surfaces are left out.", "The remaining notes are on the crystal's structure and ground state.", "The gap of an oxide of Zn, Cd, In or tetravalent Sn in r²SCAN is often half the real one."], "structure": {"cell": {"a": 3.311, "c": 25.764}, "sites": [["Zn", "3a", 0, 0, 0], ["In", "3a", 0, 0, 0.2157], ["Ga", "3a", 0, 0, 0.4316], ["O", "3a", 0, 0, 0.0977], ["O", "3a", 0, 0, 0.3553], ["O", "3a", 0, 0, 0.5074], ["O", "3a", 0, 0, 0.9235]], "relaxed_in": "r²SCAN", "starting_structure": "a calculated one from the Materials Project"}, "values": {"binding_energy_from_the_valence_band_top_eV": 526.98, "binding_energy_from_the_valence_band_top_by_site_eV": {"O1": 527.49, "O2": 526.83, "O3": 526.84, "O4": 526.75}, "counted_from": "the valence band's top"}, "ground_state": {"method": "r²SCAN", "program": "dft", "energy_above_hull_meV_per_atom": 22, "magnetic_order": "none"}, "notes_on_the_results": {"notes": ["The same calculation in plain r²SCAN gives a mean of 528.61 eV. Part of that difference is the core's own, and alike in all of the element's crystals."]}, "run_times": {"this_property": ["HSE06 single point (7 atoms, 100 k-points): 11 s on 16 vCPUs (AMD EPYC).", "r²SCAN DFPT permittivity and Born charges with their ground state (7 atoms, 338 k-points, further k-points of its own for the field's response): 18 s on 16 vCPUs (AMD EPYC).", "pydefect, image-charge correction: 2 s on 4 vCPUs (AMD EPYC).", "HSE06 ΔSCF core-level binding energy from a ground state and a spin-polarised core-hole run, 4 runs (63 atoms, 15 k-points): 19 min each on 32 vCPUs (AMD EPYC), summing to 75 min.", "r²SCAN single point (7 atoms, 135 k-points): 6 s on 4 vCPUs (AMD EPYC).", "r²SCAN ΔSCF core-level binding energy from a ground state and a spin-polarised core-hole run, 4 runs (63 atoms, 15 k-points): 86 s to 1.8 min each on 16 vCPUs (AMD EPYC), summing to 6.3 min.", "Together these used 42 vCPU-hours."]}}